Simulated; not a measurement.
{"formula": "LiErO2", "space_group": "I4_1/amd", "property": "surface energy and band edges", "of": {"face": "(0 0 1)", "termination": "O, with LiEr at 0.28 Å beneath it as cut"}, "method": {"name": "r²SCAN on a slab, with HSE06 for the band edges that are marked so", "program": "our DFT code", "known_error": "In our tests on ten faces, ionisation energies were on average 0.4 eV off in HSE06 and 0.8 in r²SCAN, and up to 1.1 and 1.7 too low (MgO), and seven faces' affinities 0.3 and 0.4 eV off on average, and up to 0.9 and 1.2; the surface energy is untested."}, "notes": ["The band edges are the crystal's own, and leave out the face's states in the gap.", "The cut breaks 10.4 Er–O (2.27 Å) bonds per nm², besides 10.4 Li–O (2.83 Å) contacts, for the two new faces together.", "The band edges leave out the 4f levels of Er, which may really lie in the gap and set the ionisation energy or the affinity.", "The slab is bare and stoichiometric. A learned potential (PET-OMat) chose its cut and starting positions, from which r²SCAN relaxed it, with its middle held. A reconstruction may have been missed.", "The remaining notes are on the crystal's structure and ground state.", "A real form can lie above another if it is made at high pressure or temperature. DFT can also misrank two forms, as r²SCAN puts rutile above anatase, and hcp Co above bcc.", "Er is calculated as trivalent, with its 4f electrons held in the core, so their moment and levels are left out. Its PAW file is pslibrary's, regenerated with an added f projector that was set by agreement with VASP.", "The gap in r²SCAN is usually too narrow, but the 4f levels that are left out, above all Pr's and Tb's, can really lie inside a wide gap, and make the real one narrower still."], "caution": "Some of these results are doubtful; see the notes after them.", "structure": {"origin_choice": 2, "cell": {"a": 4.384, "c": 10.214}, "sites": [["Li", "4a", 0, 0.75, 0.125], ["Er", "4b", 0, 0.25, 0.375], ["O", "8e", 0, 0.25, 0.1525]], "relaxed_in": "r²SCAN", "starting_structure": "a measured one from the Crystallography Open Database", "slab": {"atoms": 32, "thickness_A": 20.4, "surface_cell": {"a": 4.38, "b": 4.38, "gamma": 90.0}}}, "values": {"surface_energy_J_per_m2": 0.84, "ionisation_energy_eV": 4.56, "electron_affinity_eV": -0.48, "ionisation_energy_hse06_eV": 5.2, "electron_affinity_hse06_eV": -0.76, "gap_at_face_eV": 3.29, "filled_surface_states_above_valence_top_eV": 0.43, "empty_surface_states_below_conduction_bottom_eV": 1.32, "tensile_surface_stress_averaged_over_directions_N_per_m": 0.7, "outer_atoms_move_out_from_slab_middle_A": {"O": -0.35}}, "ground_state": {"method": "r²SCAN", "program": "our DFT code", "energy_above_hull_meV_per_atom": 18, "magnetic_order_without_4f_moments": "none"}, "notes_on_the_results": {"notes": ["Relaxing forms new Li–O bonds of 2.12 Å in place of severed ones.", "The lowest of the face's empty states lies only 0.84 eV under the vacuum level, and so may reach well outside the face.", "The remaining notes are on the crystal's structure and ground state.", "The crystal lies 18 meV per atom above another structure of this formula, one built by analogy with a form of LiDyO₂, in space group Pnma."]}, "run_times": {"this_property": ["The learned potential PET-OMat, first guess at the structure, which DFT may not use (8 atoms): 7 s on 4 vCPUs (Intel Xeon).", "The learned potential PET-OMat, screening and relaxations of candidate slabs, 3 runs (at most 128 atoms): from 65 s (1 face) to 3.6 min (12 faces) on 16 vCPUs, summing to 5.8 min.", "Our DFT code, r²SCAN relaxation in a fixed cell, 8 runs (cell with vacuum): from 8 s (24 atoms, 16 k-points, 5 steps) to 59 s (48 atoms, 8 k-points, 7 steps) on 16 vCPUs, summing to 2.8 min.", "Our DFT code, r²SCAN single point, 12 runs: from 6 s (8 atoms, 135 k-points) to 36 s (32 atoms, 15 k-points, cell with vacuum) on 4 vCPUs (Intel Xeon), summing to 3.9 min.", "Our DFT code, r²SCAN single point, 3 runs (cell with vacuum): from 11 s (48 atoms, 15 k-points) to 16 s (40 atoms, 25 k-points) on 16 vCPUs, summing to 40 s.", "Our DFT code, r²SCAN single point with band energies, 4 runs (cell with vacuum): from 10 s (32 atoms, 25 k-points, bands at 39 k-points) to 57 s (48 atoms, 15 k-points, bands at 32 k-points) on 16 vCPUs, summing to 2.0 min.", "Our DFT code, r²SCAN single point with band energies (8 atoms, 75 k-points, bands at 1 k-point): 4 s on 4 vCPUs (Intel Xeon).", "Our DFT code, HSE06 single point with band energies (8 atoms, 75 k-points, bands at 3 k-points): 32 s on 16 vCPUs (Intel Xeon).", "Our DFT code, HSE06 single point, 4 runs (9 k-points, cell with vacuum): from 31 s (24 atoms) to 3.6 min (32 atoms) on 16 vCPUs, summing to 8.8 min.", "Together these used 5.8 vCPU-hours.", "These runs were for 4 cuts of its faces together."]}}